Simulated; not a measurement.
{"formula": "BaCa3Pd", "space_group": "I4mm", "property": "plasma frequency and Fermi velocity", "method": {"name": "r²SCAN+rVV10", "program": "The DFT code and BoltzTraP2 26.3.1", "known_error": "In our tests on 28 metals, its plasma frequencies missed the measured ones by 13% in the median and were mostly too high, most of all in the magnets Fe and FeSn, at 1.7 and 2.6 times the measured."}, "notes": ["BoltzTraP2 interpolated the bands from 278 irreducible k-points. The sums over the Fermi surface are at 300 K, without spin–orbit coupling. The plasma frequency is Drude's, unscreened. All electrons are taken to have one mean free path λ, which isn't calculated. Correlations that make electrons heavier are left out.", "These are the figures of the magnetic order that is given, and can change much with that order."], "caution": "The crystal's structure or ground state is in some doubt; see the notes after the results.", "structure": {"cell": {"a": 5.784, "c": 11.698}, "sites": [["Ba", "2a", 0, 0, 0], ["Ca", "2a", 0, 0, 0.5022], ["Ca", "4b", 0, 0.5, 0.2503], ["Pd", "2a", 0, 0, 0.2633]], "relaxed_in": "r²SCAN+rVV10", "starting_structure": "a calculated one from the Open Quantum Materials Database"}, "values": {"plasma_frequency_eV": 2.38, "rms_fermi_velocity_1e5_m_per_s": 3.44, "resistivity_times_mean_free_path_1e-16_ohm_m2": 31.6, "lowest_plasma_frequency_eV": 2.07, "highest_plasma_frequency_eV": 2.51, "resistivity_times_mean_free_path_along_best_axis_1e-16_ohm_m2": 28.5, "resistivity_times_mean_free_path_along_worst_axis_1e-16_ohm_m2": 40.1, "spin_polarisation_of_current_percent": -7}, "ground_state": {"method": "r²SCAN+rVV10", "program": "dft", "energy_above_hull_meV_per_atom": 44, "magnetic_order": "ferromagnetic", "kind_of_order_is_decided_in_this_method": false}, "notes_on_the_results": {"notes": ["The plasma frequency is 2.51 eV in the ab plane and 2.07 along c, with a root mean square of 2.38.", "The resistivity times λ is 28.5 × 10⁻¹⁶ Ω m² in the ab plane and 40.1 along c, with a harmonic mean of 31.6.", "The mean plasma frequency is 1.62 eV for the majority spin and 1.74 eV for the minority spin, which add in squares. In these sums the two spins have 0.33 and 0.38 states per eV and atom, with root-mean-square velocities of 3.44 and 3.43 × 10⁵ m/s. With one relaxation time, the current's spin polarisation is 7%, in favour of the minority spin.", "The remaining notes are on the crystal's structure and ground state.", "The magnetic order is undecided, since no order with opposed spins was tried. DFT often gives a metal weak moments that the real one lacks, so this one's may not be real."]}, "run_times": {"this_property": ["r²SCAN+rVV10 single point with band energies, 5 runs (5 atoms, 432 k-points, spin-polarised): from 13 s (bands at 105 k-points) to 48 s (bands at 320 k-points) on 16 vCPUs, summing to 2.4 min.", "BoltzTraP2, band interpolation and Boltzmann transport, 3 runs (5 atoms, 9 bands): from 3 s (46 irreducible k-points) to 3 s (278 irreducible k-points) on 4 vCPUs (AMD EPYC), summing to 9 s.", "Together these used 39 vCPU-minutes."]}}